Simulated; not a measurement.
{"fragment": "CH2NCH", "formula": "C2H3N", "face": "IrAl(110)", "about": "Part of a network of reactions for the thermal atomic layer deposition of IrAl on itself. The slab was cut from the crystal at rev-vdW-DF2's lattice (a = 3.006 Å), and is 6.5 Å thick, with its lowest 50% of atoms held and Al and Ir outermost. In rev-vdW-DF2 it had the lowest surface energy, by only 1 to 3%, of 8 endings of 5 low-index faces that aren't polar, each in its smallest cell, at chemical potentials midway between those of the film's equilibria with its two neighbouring solids. In rev-vdW-DF2's tests of this slab with Cl, CO and an adatom, a finer k-mesh than the energies' moved an energy of adsorption by up to 0.04 eV (2.2%), a wider cell (where the site was the same) by 0.02 eV (1.0%), and more held layers by 0.08 eV (4.1%), where the percentages are of those energies' mean size.", "method": "Plane-wave PAW DFT. rev-vdW-DF2 made the structures and vibrations, from starts that learned potentials proposed, and r²SCAN+rVV10, optB88-vdW and RPBE are single points on those structures. optB88-vdW is close kin to rev-vdW-DF2, so their agreement shows little, and RPBE has no dispersion, so it binds large fragments too weakly. A star marks what is adsorbed. Each fragment is alone in its cell on a clean face, where a film that grows is crowded and rough. Energies are electronic, with no zero-point energy unless they say so. The slab is Al32Ir32, with its lowest 32 atoms held, in a cell of 1.02 nm² by 22.5 Å, with a dipole correction. Its k-mesh is 2×2 shifted for structures and 3×3 for energies, which are extrapolated from a Gaussian smearing of 0.2 eV. Each energy had a search for lower electronic states. rev-vdW-DF2's also tested for a magnet, and the other methods have spin only where it found one. Free molecules and solids were relaxed in rev-vdW-DF2 too, in cells and meshes of their own, and each method has one cutoff for them and the slab. Atoms count as bonded within 1.22 times the sum of their covalent radii plus 0.1 Å, and hollows of different stacking aren't told apart. Wavenumbers are with the slab held still, so by the reduced mass the stretch of a bond to one of its atoms is too low, by up to about half where that atom is much the lighter.", "search": "The learned potential PET-MAD relaxed 112 starts, which were made by docking it at random sites. It then tried 64 changes to the lowest. Another learned potential relaxed 144 more starts. DFT relaxed 5 of the proposed structures.", "known_errors": ["Against 9 binding energies of H, O and small molecules on Ru, Rh and Ir, derived from measurements, the mean absolute error was 0.33 eV (29% of the mean size) in rev-vdW-DF2, 0.49 (43%) in r²SCAN+rVV10, 0.33 (29%) in optB88-vdW and 0.29 (25%) in RPBE. In rev-vdW-DF2, all of them were too strong. RPBE's error is mostly that of NH₃ and two alkanes, which it binds too weakly or not at all. In rev-vdW-DF2, 7 differences between them of over 0.2 eV (0.61 on average) were 25% off, and 100% had the right sign. So rev-vdW-DF2 missed our pass mark (0.2 eV and 25%, with differences under 50% off and 85% right in sign). Trends between faces are barely tested. No measured case had a halogen, a precursor or a large ligand, or was on Mo or a compound.", "A random 75 early fragments were searched again, about three times as hard and from another seed. In rev-vdW-DF2 that found a state over 0.1 eV lower (3% of a mean formation energy) in 6 of them, by at most 0.8 eV. The larger ones among them had had about 50 to 65 starts on PET-MAD, where later ones have 112."], "first_starts_that_became_something_else_on_PET-MAD": {"CH2NC* + H*": 1}, "formation_energy_eV": {"reaction": "2 CH4(g) + NH3(g) → CH2NCH* + 4 H2(g)", "rev-vdW-DF2": 2.69, "r²SCAN+rVV10": 3.06, "optB88-vdW": 2.67, "RPBE": 3.64, "range": "0.97 eV, 32% of their mean size (0.39 eV without RPBE)", "signs": "agree"}, "in_rev-vdW-DF2": {"bonded": "C to 1 Al and 2 Ir; N to 1 Al", "bonds_to_the_slab_Å": {"C1–Ir(s)": [2.14, 2.14], "C1–Al(s)": [2.52], "N3–Al(s)": [1.95]}, "own_bonds_Å": {"C1–H2": 1.1, "C1–N3": 1.42, "N3–C4": 1.29, "C4–H5": 1.09, "C4–H6": 1.1}, "bader_charge_e": -0.58, "bader_charges_e": {"C1": 0.06, "H2": 0.03, "N3": -1.39, "C4": 0.6, "H5": 0.07, "H6": 0.05}, "work_function_eV": {"clean": 5.22, "with_it": 4.47}, "d_band_centre_of_the_bonded_atoms_when_clean_eV": -1.69, "largest_move_of_a_slab_atom_Å": 0.21, "poses_and_their_eV_above_it_on_the_structures_mesh": [["C to 1 Al and 1 Ir; N to 1 Al; C to 1 Ir", -0.03], ["C to 1 Al and 2 Ir; N to 1 Al", 0.0], ["C to 1 Ir (×2)", 0.13], ["C to 1 Ir (×2); N to 1 Al and 1 Ir", 0.3], ["C to 1 Al and 1 Ir (×2); N to 1 Al and 1 Ir", 0.49]], "structure_Å": "C1 0.00 0.00 1.45; H2 0.57 -0.41 2.30; N3 -1.10 0.79 1.87; C4 -1.45 1.05 3.09; H5 -2.32 1.68 3.26; H6 -0.87 0.65 3.93; Al(s) -1.71 1.21 0.06; Ir(s) 1.06 0.98 -0.12; Ir(s) -0.57 -1.32 -0.12"}, "run_times": ["a search for a fragment's poses with the learned potential PET-MAD (70 atoms): 386 s on 16 vCPUs (Intel Xeon).", "relaxations with a learned potential, and not DFT (70 atoms): 17 s on one shared H100.", "rev-vdW-DF2 relaxation of a slab, 6 runs (64 to 70 atoms): 18 to 119 s each on 16 vCPUs (AMD EPYC, Intel Xeon).", "rev-vdW-DF2 single point on a slab, with a search for lower electronic states, 4 runs (64 to 70 atoms): 18 to 198 s each on 16 vCPUs (AMD EPYC, Intel Xeon).", "r²SCAN+rVV10 single point on a slab, with a search for lower electronic states, 2 runs (64 to 70 atoms): 67 to 260 s each on 16 vCPUs (AMD EPYC, Intel Xeon).", "optB88-vdW single point on a slab, with a search for lower electronic states, 2 runs (64 to 70 atoms): 24 to 66 s each on 16 vCPUs (AMD EPYC, Intel Xeon).", "RPBE single point on a slab, with a search for lower electronic states, 2 runs (64 to 70 atoms): 18 to 22 s each on 16 vCPUs (AMD EPYC).", "rev-vdW-DF2 force constants of an adsorbate by finite differences in the DFT code (70 atoms): 357 s on 16 vCPUs (AMD EPYC)."]}